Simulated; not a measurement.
{"material": "amorphous Ta₀.₆La₀.₄O₁.₈N₀.₂ on Si", "family": "amorphous insulators on silicon, germanium and other cubic channels", "design": {"channel": "Si", "host": "Ta", "guest": "La", "share": 0.4, "nitrogen": 0.1}, "what": "one cell of amorphous Ta₀.₆La₀.₄O₁.₈N₀.₂", "formula": "La13Ta19N6O58", "method": "Quenched from the melt with the learned potential PET-MAD, which also gave the vibrations, and relaxed with its cell in r²SCAN (our DFT code). The gap with vibrations is from one snapshot, so its difference from the gap at rest is noisy. A gap is at Γ. It passes over one filled level for every 20 anions, and up to as many empty ones that are spread over fewer than ten atoms. The optical permittivity is from r²SCAN in VASP.", "check_against_measurements": {"summary": "This method failed its check, against internal photoemission from one group on 12 channels and photoemission from seven groups on silicon. Between channels, a change in the insulator's conduction edge over the channel's valence edge was 0.68 eV off (root mean square), where 0.5 was allowed and predicting no change gives 0.70. A change of insulator was 0.69 eV off for electrons, against 0.64, and 0.87 for holes, against 0.92. Without silica, both were about twice as far off as predicting no change. Against internal photoemission, the conduction edges of insulators other than silica lay 0.5 eV too low on silicon, on average, and 0.5 eV too high on germanium. Barriers for holes were 0.7 eV too high on average, and Al₂O₃'s and HfO₂'s on silicon 0.9 to 2.3 eV too high. Nine of the alloy channels weren't compared, SiGe among them. The channel's gap, which the barrier for electrons subtracts, is unchecked, as are the density, the permittivity and the bonds.", "properties": {}}, "caveats": ["By our own rule, a cell is partly crystallised if its cations' strongest Bragg peak is over half a perfect crystal's. Glassy ones have 0.15 to 0.4 of it, and some lie between.", "The hybrid's gaps of these glasses can miss those of real films by about 2 eV either way. Silica's is 9.9 eV against a measured 8.9 (Afanas'ev and Stesmans, 2000)."], "quench_ps": 14.4, "partly_crystallised": false, "density_g_cm3": 7.006, "optical_permittivity_zz": 4.121, "gap_ev": {"r2scan": 3.54, "hse06": 4.442, "dielectric_dependent_pbe0": 5.136, "dielectric_dependent_pbe0_with_vibrations": 4.864}, "cations": {"La": {"anions_around": 6.923, "median_bond_angstrom": 2.491}, "Ta": {"anions_around": 5.316, "median_bond_angstrom": 1.957}}, "largest_force_left_ev_angstrom": 0.057, "structure_from_learned_potential": {"lattice_angstrom": [[11.513, 0.0, 0.0], [0.0, 11.513, 0.0], [0.0, 0.0, 11.513]], "sites_fractional": [["La", 0.7431, 0.4517, 0.8782], ["O", 0.0326, 0.5044, 0.7526], ["La", 0.3057, 0.0262, 0.8614], ["O", 0.2743, 0.1828, 0.0271], ["O", 0.6037, 0.9915, 0.1578], ["O", 0.7329, 0.0337, 0.6255], ["La", 0.1982, 0.1428, 0.2178], ["La", 0.3612, 0.7102, 0.7018], ["Ta", 0.1537, 0.8598, 0.5784], ["Ta", 0.1665, 0.5192, 0.3622], ["Ta", 0.4552, 0.9239, 0.1224], ["Ta", 0.0712, 0.4675, 0.8996], ["Ta", 0.9884, 0.9368, 0.8219], ["O", 0.092, 0.0349, 0.9308], ["O", 0.6827, 0.905, 0.8845], ["O", 0.093, 0.7609, 0.1504], ["O", 0.1624, 0.7214, 0.6548], ["O", 0.6643, 0.1878, 0.805], ["La", 0.9294, 0.4193, 0.591], ["O", 0.5379, 0.7082, 0.8517], ["O", 0.1041, 0.6136, 0.975], ["N", 0.0148, 0.8663, 0.4797], ["O", 0.053, 0.2932, 0.8768], ["O", 0.579, 0.4406, 0.4319], ["O", 0.4006, 0.4575, 0.0322], ["N", 0.3446, 0.2268, 0.8023], ["Ta", 0.862, 0.9324, 0.5398], ["O", 0.4278, 0.3541, 0.5551], ["O", 0.4115, 0.5101, 0.7126], ["Ta", 0.7961, 0.1677, 0.7214], ["O", 0.4681, 0.0103, 0.983], ["N", 0.5211, 0.7613, 0.0742], ["O", 0.3243, 0.4782, 0.3593], ["O", 0.5035, 0.2671, 0.9961], ["O", 0.9045, 0.7935, 0.2729], ["Ta", 0.0785, 0.1441, 0.5119], ["O", 0.7545, 0.7898, 0.0985], ["O", 0.4341, 0.9092, 0.7061], ["N", 0.5545, 0.1653, 0.4307], ["O", 0.1351, 0.9423, 0.7276], ["Ta", 0.3443, 0.3003, 0.9457], ["O", 0.233, 0.423, 0.8857], ["O", 0.6586, 0.672, 0.3522], ["O", 0.8966, 0.8749, 0.6922], ["La", 0.6212, 0.8703, 0.6934], ["O", 0.0533, 0.2174, 0.1047], ["O", 0.7382, 0.8367, 0.5086], ["La", 0.3942, 0.9973, 0.423], ["O", 0.9687, 0.827, 0.9301], ["O", 0.6999, 0.3477, 0.0663], ["Ta", 0.5504, 0.4005, 0.1036], ["O", 0.0961, 0.268, 0.6087], ["O", 0.5034, 0.6466, 0.552], ["O", 0.8175, 0.5109, 0.459], ["O", 0.2961, 0.8328, 0.5034], ["O", 0.5909, 0.5344, 0.9892], ["O", 0.4884, 0.8529, 0.3084], ["La", 0.4473, 0.6554, 0.3183], ["O", 0.5694, 0.5172, 0.2198], ["O", 0.9301, 0.4593, 0.9918], ["O", 0.7534, 0.2907, 0.3181], ["N", 0.3275, 0.6544, 0.1311], ["Ta", 0.219, 0.7309, 0.0441], ["O", 0.0763, 0.4507, 0.2506], ["Ta", 0.4554, 0.2967, 0.3946], ["Ta", 0.0571, 0.8198, 0.3093], ["Ta", 0.5303, 0.4918, 0.5972], ["O", 0.3597, 0.0158, 0.2242], ["La", 0.9169, 0.669, 0.0779], ["O", 0.2888, 0.8818, 0.0339], ["O", 0.9451, 0.0852, 0.5831], ["La", 0.9016, 0.3379, 0.1783], ["O", 0.8552, 0.319, 0.7553], ["La", 0.7042, 0.8595, 0.2855], ["La", 0.2622, 0.3678, 0.6776], ["O", 0.7781, 0.6551, 0.9113], ["O", 0.7982, 0.0354, 0.3953], ["Ta", 0.6657, 0.7645, 0.9624], ["N", 0.8912, 0.0769, 0.8319], ["O", 0.8157, 0.5246, 0.2135], ["O", 0.1152, 0.4741, 0.5057], ["O", 0.3195, 0.2086, 0.3859], ["O", 0.7817, 0.2526, 0.558], ["O", 0.8488, 0.1838, 0.0336], ["Ta", 0.4462, 0.6283, 0.9935], ["O", 0.2025, 0.0383, 0.5204], ["O", 0.0463, 0.2021, 0.3682], ["O", 0.1522, 0.6847, 0.3589], ["Ta", 0.7206, 0.1789, 0.4275], ["Ta", 0.7114, 0.5227, 0.3392], ["La", 0.6531, 0.1173, 0.9968], ["O", 0.3146, 0.6805, 0.9024], ["O", 0.115, 0.964, 0.2765], ["O", 0.6622, 0.4783, 0.684], ["O", 0.4869, 0.3083, 0.2324], ["Ta", 0.9943, 0.1684, 0.9578]]}, "structure_after_r2scan": {"lattice_angstrom": [[11.566, 0.245, -0.246], [0.245, 11.141, 0.264], [-0.246, 0.264, 11.524]], "sites_fractional": [["La", 0.7493, 0.449, 0.891], ["O", 0.9803, 0.5329, 0.7615], ["La", 0.2863, 0.044, 0.8694], ["O", 0.2636, 0.2029, 0.0182], ["O", 0.5946, 0.9987, 0.1617], ["O", 0.7387, 0.0436, 0.6039], ["La", 0.1974, 0.1557, 0.2075], ["La", 0.3893, 0.7084, 0.7049], ["Ta", 0.1606, 0.8364, 0.5856], ["Ta", 0.1592, 0.5112, 0.3614], ["Ta", 0.4469, 0.9309, 0.1338], ["Ta", 0.0661, 0.4882, 0.8933], ["Ta", 0.9909, 0.9356, 0.8202], ["O", 0.0832, 0.0564, 0.8989], ["O", 0.6634, 0.9149, 0.8697], ["O", 0.0986, 0.7728, 0.1506], ["O", 0.1871, 0.6867, 0.6587], ["O", 0.6502, 0.2095, 0.7978], ["La", 0.9226, 0.4197, 0.6018], ["O", 0.5407, 0.6983, 0.8613], ["O", 0.1122, 0.621, 0.9818], ["N", 0.0231, 0.8465, 0.4808], ["O", 0.0702, 0.3126, 0.8881], ["O", 0.5742, 0.4405, 0.4339], ["O", 0.3843, 0.4657, 0.0298], ["N", 0.3314, 0.2374, 0.7941], ["Ta", 0.8799, 0.9297, 0.5253], ["O", 0.4454, 0.343, 0.5676], ["O", 0.4354, 0.5034, 0.7142], ["Ta", 0.7768, 0.1661, 0.7218], ["O", 0.4581, 0.0156, 0.9845], ["N", 0.5301, 0.7636, 0.0796], ["O", 0.3167, 0.462, 0.3864], ["O", 0.4921, 0.2739, 0.9829], ["O", 0.9112, 0.7982, 0.2712], ["Ta", 0.0958, 0.1457, 0.5025], ["O", 0.7651, 0.8183, 0.0907], ["O", 0.4852, 0.8959, 0.6342], ["N", 0.558, 0.1637, 0.4262], ["O", 0.1407, 0.912, 0.7359], ["Ta", 0.3315, 0.321, 0.9301], ["O", 0.2283, 0.4548, 0.8492], ["O", 0.6563, 0.662, 0.3406], ["O", 0.8992, 0.8763, 0.6869], ["La", 0.6608, 0.8357, 0.6761], ["O", 0.0222, 0.1814, 0.0875], ["O", 0.759, 0.8284, 0.4981], ["La", 0.4013, 0.9827, 0.4481], ["O", 0.9791, 0.8245, 0.9334], ["O", 0.6669, 0.2836, 0.131], ["Ta", 0.5323, 0.3771, 0.1171], ["O", 0.1065, 0.2622, 0.6082], ["O", 0.5253, 0.6419, 0.5569], ["O", 0.817, 0.5136, 0.4567], ["O", 0.2999, 0.8108, 0.5085], ["O", 0.5892, 0.5056, 0.9986], ["O", 0.4843, 0.8489, 0.3064], ["La", 0.4497, 0.646, 0.3297], ["O", 0.5607, 0.5045, 0.2199], ["O", 0.9392, 0.4704, 0.9985], ["O", 0.7623, 0.3019, 0.3431], ["N", 0.3352, 0.6612, 0.1407], ["Ta", 0.2239, 0.7399, 0.0461], ["O", 0.075, 0.4508, 0.2404], ["Ta", 0.4407, 0.2939, 0.4046], ["Ta", 0.0639, 0.8249, 0.3052], ["Ta", 0.5519, 0.4796, 0.6025], ["O", 0.3589, 0.0305, 0.2298], ["La", 0.9236, 0.6714, 0.0849], ["O", 0.2817, 0.9003, 0.046], ["O", 0.9585, 0.0869, 0.5572], ["La", 0.8994, 0.3201, 0.1845], ["O", 0.8787, 0.2905, 0.7715], ["La", 0.7046, 0.8548, 0.2825], ["La", 0.2657, 0.388, 0.6535], ["O", 0.771, 0.66, 0.9238], ["O", 0.8025, 0.0344, 0.3861], ["Ta", 0.662, 0.7795, 0.9686], ["N", 0.8685, 0.0638, 0.8387], ["O", 0.8095, 0.513, 0.2057], ["O", 0.0969, 0.4746, 0.5009], ["O", 0.31, 0.202, 0.4187], ["O", 0.7688, 0.2675, 0.5716], ["O", 0.8266, 0.2522, 0.991], ["Ta", 0.455, 0.6291, 0.0031], ["O", 0.2072, 0.0183, 0.5373], ["O", 0.0567, 0.2159, 0.3562], ["O", 0.1609, 0.68, 0.356], ["Ta", 0.721, 0.1735, 0.4434], ["Ta", 0.712, 0.5035, 0.3334], ["La", 0.6399, 0.1162, 0.9909], ["O", 0.3229, 0.7024, 0.9098], ["O", 0.1178, 0.9763, 0.288], ["O", 0.6902, 0.4749, 0.6905], ["O", 0.4357, 0.3082, 0.2364], ["Ta", 0.9674, 0.1922, 0.9273]]}, "run_times": ["r²SCAN and HSE06 on the channel's crystal in our DFT code (8 atoms): 26 s on 16 vCPUs (Intel Xeon).", "melt, quench and vibrations of the glass with PET-MAD, 6 runs (96 atoms): 1,421 to 2,317 s each on 4 vCPUs (AMD EPYC).", "r²SCAN relaxation of the glass in our DFT code, 6 runs (96 atoms): 282 to 469 s each on 16 vCPUs (AMD EPYC, Intel Xeon).", "levels of the glass in our DFT code, once with HSE06 and twice with dielectric-dependent PBE0, 6 runs (96 atoms): 213 to 388 s each on 16 vCPUs (AMD EPYC).", "melt and quench of the insulator on the channel with PET-MAD, 10 runs (208 atoms): 756 to 1,163 s each on 16 vCPUs (AMD EPYC).", "r²SCAN relaxation of the stack in our DFT code, 10 runs (208 atoms): 144 to 258 s each on 16 vCPUs (AMD EPYC, Intel Xeon)."]}